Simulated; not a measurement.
{"formula": "FeCoAl12", "space_group": "Amm2", "property": "shifts of the vibrations at Γ with pressure", "method": {"name": "harmonic modes at Γ, from force constants by perturbation theory in r²SCAN, in cells with 2% less and more volume, with the shape and atoms relaxed", "program": "The DFT code, with our own scripts for the modes and their slopes", "known_error": "In our only test on a metal, Sb, the slope was nearly twice the measured one, while in 14 insulators without moments, half of 62 measured slopes, all under 10 cm⁻¹ per GPa, were met within 0.4."}, "notes": ["A Grüneisen parameter is −d ln ν/d ln V, and a slope is that times the frequency over the bulk modulus, both at zero pressure and 0 K.", "In our tests, two codes' Grüneisen parameters differed by up to 0.15 for lines above 170 cm⁻¹, and mostly by up to 0.4 for those from 90 to 150, and none under 90 was compared. For a line near 90 cm⁻¹ that pressure softens fast, they were −5.9 and −4.4.", "In our tests on 20 non-magnetic metals in r²SCAN, 1.5 times the k-points along each axis changed the highest line's Grüneisen parameter by 3% or less in 18, and by 10 and 14% in the other two.", "The k-points can move a metal's low modes far: in our tests a denser mesh raised one by half in one metal, and made a large imaginary one real in another.", "The remaining notes are on the crystal's structure and ground state.", "r²SCAN puts the magnetic metals Cr, Fe and Co too low in energy beside many of their compounds, so one that has been made can seem unstable, most of all where that element is among its competing phases."], "caution": "Some of these results are doubtful; see the notes after them.", "structure": {"cell": {"a": 8.677, "b": 7.371, "c": 6.412}, "sites": [["Fe", "2a", 0, 0, 0], ["Co", "2b", 0.5, 0, 0.0762], ["Al", "4c", 0.1515, 0, 0.6866], ["Al", "4c", 0.3481, 0, 0.392], ["Al", "4d", 0, 0.1808, 0.3318], ["Al", "4e", 0.5, 0.1816, 0.745], ["Al", "8f", 0.2499, 0.1779, 0.0378]], "relaxed_in": "r²SCAN", "starting_structure": "a guess, made by putting other elements into another crystal's structure, and relaxing or resizing it with learned potentials"}, "values": {"highest_mode_slope_cm-1_per_GPa": 5.8, "highest_mode_gruneisen_parameter": 1.46, "least_gruneisen_parameter_of_modes_from_50_cm-1": 0.6, "modes": [{"frequency_cm-1": 80, "symmetry": "A2", "allowed_in": "Raman", "gruneisen_parameter": 0.6, "slope_cm-1_per_GPa": 0.4, "kinetic_energy_and_motion": "Al 100%"}, {"frequency_cm-1": 108, "symmetry": "B2", "allowed_in": "Raman and infrared", "gruneisen_parameter": 1.9, "slope_cm-1_per_GPa": 1.8, "kinetic_energy_and_motion": "Al 89%"}, {"frequency_cm-1": 112, "symmetry": "A2", "allowed_in": "Raman", "gruneisen_parameter": 2.4, "slope_cm-1_per_GPa": 2.3, "kinetic_energy_and_motion": "Al 100%"}, {"frequency_cm-1": 137, "symmetry": "B1", "allowed_in": "Raman and infrared", "gruneisen_parameter": 1.3, "slope_cm-1_per_GPa": 1.5, "kinetic_energy_and_motion": "Al 89%"}, {"frequency_cm-1": 146, "symmetry": "B1", "allowed_in": "Raman and infrared", "gruneisen_parameter": 2.1, "slope_cm-1_per_GPa": 2.6, "kinetic_energy_and_motion": "Al 96%"}, {"frequency_cm-1": 162, "symmetry": "A1", "allowed_in": "Raman and infrared", "gruneisen_parameter": 1.6, "slope_cm-1_per_GPa": 2.3, "kinetic_energy_and_motion": "Al 56%, Co 25%, Fe 18%"}, {"frequency_cm-1": 166, "symmetry": "B2", "allowed_in": "Raman and infrared", "gruneisen_parameter": 1.6, "slope_cm-1_per_GPa": 2.4, "kinetic_energy_and_motion": "Al 97%"}, {"frequency_cm-1": 171, "symmetry": "B2", "allowed_in": "Raman and infrared", "gruneisen_parameter": 1.69, "slope_cm-1_per_GPa": 2.5, "kinetic_energy_and_motion": "Al 73%, Co 24%"}, {"frequency_cm-1": 179, "symmetry": "B1", "allowed_in": "Raman and infrared", "gruneisen_parameter": 2.46, "slope_cm-1_per_GPa": 3.8, "kinetic_energy_and_motion": "Al 78%, Co 16%"}, {"frequency_cm-1": 185, "symmetry": "B2", "allowed_in": "Raman and infrared", "gruneisen_parameter": 1.58, "slope_cm-1_per_GPa": 2.5, "kinetic_energy_and_motion": "Al 67%, Fe 22%"}, {"frequency_cm-1": 199, "symmetry": "A2", "allowed_in": "Raman", "gruneisen_parameter": 1.82, "slope_cm-1_per_GPa": 3.1, "kinetic_energy_and_motion": "Al 100%"}, {"frequency_cm-1": 213, "symmetry": "B1", "allowed_in": "Raman and infrared", "gruneisen_parameter": 2.2, "slope_cm-1_per_GPa": 4.0, "kinetic_energy_and_motion": "Al 67%, Co 20%"}, {"frequency_cm-1": 218, "symmetry": "A2", "allowed_in": "Raman", "gruneisen_parameter": 1.86, "slope_cm-1_per_GPa": 3.5, "kinetic_energy_and_motion": "Al 100%"}, {"frequency_cm-1": 226, "symmetry": "B2", "allowed_in": "Raman and infrared", "gruneisen_parameter": 1.63, "slope_cm-1_per_GPa": 3.1, "kinetic_energy_and_motion": "Al 66%, Co 34%"}, {"frequency_cm-1": 233, "symmetry": "A1", "allowed_in": "Raman and infrared", "gruneisen_parameter": 1.36, "slope_cm-1_per_GPa": 2.7, "kinetic_energy_and_motion": "Al 61%, Co 29%"}, {"frequency_cm-1": 233, "symmetry": "B1", "allowed_in": "Raman and infrared", "gruneisen_parameter": 1.64, "slope_cm-1_per_GPa": 3.3, "kinetic_energy_and_motion": "Al 70%, Co 19%"}, {"frequency_cm-1": 235, "symmetry": "B2", "allowed_in": "Raman and infrared", "gruneisen_parameter": 1.43, "slope_cm-1_per_GPa": 2.9, "kinetic_energy_and_motion": "Al 63%, Fe 36%"}, {"frequency_cm-1": 253, "symmetry": "A1", "allowed_in": "Raman and infrared", "gruneisen_parameter": 1.77, "slope_cm-1_per_GPa": 3.8, "kinetic_energy_and_motion": "Al 75%, Co 24%"}, {"frequency_cm-1": 264, "symmetry": "A1", "allowed_in": "Raman and infrared", "gruneisen_parameter": 1.52, "slope_cm-1_per_GPa": 3.4, "kinetic_energy_and_motion": "Al 99%"}, {"frequency_cm-1": 264, "symmetry": "B1", "allowed_in": "Raman and infrared", "gruneisen_parameter": 1.54, "slope_cm-1_per_GPa": 3.5, "kinetic_energy_and_motion": "Fe 41%, Al 41%, Co 18%"}, {"frequency_cm-1": 272, "symmetry": "A1", "allowed_in": "Raman and infrared", "gruneisen_parameter": 1.64, "slope_cm-1_per_GPa": 3.8, "kinetic_energy_and_motion": "Al 63%, Fe 36%"}, {"frequency_cm-1": 279, "symmetry": "B2", "allowed_in": "Raman and infrared", "gruneisen_parameter": 1.92, "slope_cm-1_per_GPa": 4.6, "kinetic_energy_and_motion": "Al 77%, Fe 16%"}, {"frequency_cm-1": 283, "symmetry": "A1", "allowed_in": "Raman and infrared", "gruneisen_parameter": 1.79, "slope_cm-1_per_GPa": 4.3, "kinetic_energy_and_motion": "Al 90%"}, {"frequency_cm-1": 296, "symmetry": "A2", "allowed_in": "Raman", "gruneisen_parameter": 1.84, "slope_cm-1_per_GPa": 4.7, "kinetic_energy_and_motion": "Al 100%"}, {"frequency_cm-1": 309, "symmetry": "A1", "allowed_in": "Raman and infrared", "gruneisen_parameter": 1.62, "slope_cm-1_per_GPa": 4.3, "kinetic_energy_and_motion": "Al 100%"}, {"frequency_cm-1": 310, "symmetry": "B1", "allowed_in": "Raman and infrared", "gruneisen_parameter": 1.82, "slope_cm-1_per_GPa": 4.8, "kinetic_energy_and_motion": "Al 98%"}, {"frequency_cm-1": 323, "symmetry": "A1", "allowed_in": "Raman and infrared", "gruneisen_parameter": 1.4, "slope_cm-1_per_GPa": 3.9, "kinetic_energy_and_motion": "Al 96%"}, {"frequency_cm-1": 327, "symmetry": "B2", "allowed_in": "Raman and infrared", "gruneisen_parameter": 1.64, "slope_cm-1_per_GPa": 4.6, "kinetic_energy_and_motion": "Al 100%"}, {"frequency_cm-1": 332, "symmetry": "A2", "allowed_in": "Raman", "gruneisen_parameter": 1.84, "slope_cm-1_per_GPa": 5.2, "kinetic_energy_and_motion": "Al 100%"}, {"frequency_cm-1": 338, "symmetry": "A1", "allowed_in": "Raman and infrared", "gruneisen_parameter": 1.59, "slope_cm-1_per_GPa": 4.6, "kinetic_energy_and_motion": "Al 99%"}, {"frequency_cm-1": 338, "symmetry": "A2", "allowed_in": "Raman", "gruneisen_parameter": 1.75, "slope_cm-1_per_GPa": 5.1, "kinetic_energy_and_motion": "Al 100%"}, {"frequency_cm-1": 346, "symmetry": "B2", "allowed_in": "Raman and infrared", "gruneisen_parameter": 1.88, "slope_cm-1_per_GPa": 5.6, "kinetic_energy_and_motion": "Al 97%"}, {"frequency_cm-1": 348, "symmetry": "B2", "allowed_in": "Raman and infrared", "gruneisen_parameter": 1.85, "slope_cm-1_per_GPa": 5.5, "kinetic_energy_and_motion": "Al 98%"}, {"frequency_cm-1": 352, "symmetry": "B1", "allowed_in": "Raman and infrared", "gruneisen_parameter": 1.79, "slope_cm-1_per_GPa": 5.4, "kinetic_energy_and_motion": "Al 94%"}, {"frequency_cm-1": 356, "symmetry": "B1", "allowed_in": "Raman and infrared", "gruneisen_parameter": 1.5, "slope_cm-1_per_GPa": 4.6, "kinetic_energy_and_motion": "Al 96%"}, {"frequency_cm-1": 375, "symmetry": "A1", "allowed_in": "Raman and infrared", "gruneisen_parameter": 1.66, "slope_cm-1_per_GPa": 5.3, "kinetic_energy_and_motion": "Al 95%"}, {"frequency_cm-1": 383, "symmetry": "A1", "allowed_in": "Raman and infrared", "gruneisen_parameter": 1.48, "slope_cm-1_per_GPa": 4.8, "kinetic_energy_and_motion": "Al 94%"}, {"frequency_cm-1": 437, "symmetry": "B1", "allowed_in": "Raman and infrared", "gruneisen_parameter": 1.55, "slope_cm-1_per_GPa": 5.8, "kinetic_energy_and_motion": "Al 98%"}, {"frequency_cm-1": 462, "symmetry": "A1", "allowed_in": "Raman and infrared", "gruneisen_parameter": 1.46, "slope_cm-1_per_GPa": 5.8, "kinetic_energy_and_motion": "Al 98%"}], "bulk_modulus_GPa": 117, "percent_change_of_axes_for_1_percent_of_volume": {"a": 0.39, "b": 0.29, "c": 0.32}}, "ground_state": {"method": "r²SCAN", "program": "dft", "energy_above_hull_meV_per_atom": 31, "magnetic_order": "none"}, "notes_on_the_results": {"notes": ["If it's really a metal, free electrons largely hide the infrared lines.", "A separate calculation of its harmonic spectrum, by frozen waves, found no imaginary mode at its own wavevectors."]}, "run_times": {"this_property": ["r²SCAN relaxation in a fixed cell, 8 runs (14 atoms, 500 k-points): from 18 s (1 step) to 50 s (4 steps) on 16 vCPUs, summing to 3.6 min.", "r²SCAN DFPT Γ-point phonons with their ground state, 3 runs (14 atoms, 500 k-points): 21 to 26 min each on 16 vCPUs (Intel Xeon), summing to 71 min.", "Together these used 20 vCPU-hours."]}}